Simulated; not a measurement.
{"formula": "Zr2Te4O11Br2", "space_group": "P-1", "property": "Bader charges", "method": {"name": "r²SCAN+rVV10, with Bader's analysis of the density", "program": "our DFT code", "known_error": "In our tests on over 100 crystals, our DFT code's and VASP's mean charges of an element differed by 0.01 e in the median, and by about 0.3 e at most, in perchlorates, where our DFT code's match a calculation with all the electrons."}, "notes": ["Sites are numbered by element in the order of the structure's list, and are given only where an element's atoms differ by 0.05 e or more.", "A Bader charge is not an oxidation state: in a salt it's usually smaller, and in an alloy it also counts how the atoms share the space.", "Our own script averages the atoms' charges, and gives any maximum of the density on a bond between two like atoms of a non-metal or metalloid to those atoms.", "The values leave out spin–orbit coupling.", "The remaining notes are on the crystal's structure and ground state.", "The gap in r²SCAN+rVV10 is typically 20 to 30% too narrow, by our tests."], "values": {"mean_charges_e": {"Zr": 2.76, "Te": 2.39, "Br": -0.63, "O": -1.26}, "charges_of_unlike_sites_e": {"Te1": 2.44, "Te2": 2.35, "Te3": 2.36, "Te4": 2.39}, "mean_basin_volumes_Å3": {"Zr": 9.9, "Te": 18.9, "Br": 35.2, "O": 15.0}}, "structure": {"cell": {"a": 7.818, "b": 9.487, "c": 10.542, "alpha": 112.05, "beta": 106.34, "gamma": 99.6}, "sites": [["Zr", "2i", 0.1138, 0.3891, 0.3799], ["Zr", "2i", 0.3746, 0.111, 0.1085], ["Te", "2i", 0.0211, 0.2692, 0.0084], ["Te", "2i", 0.2307, 0.0264, 0.7455], ["Te", "2i", 0.2464, 0.4998, 0.7812], ["Te", "2i", 0.4933, 0.7714, 0.4806], ["Br", "2i", 0.1035, 0.876, 0.3671], ["Br", "2i", 0.3691, 0.617, 0.1127], ["O", "2i", 0.0642, 0.606, 0.8254], ["O", "2i", 0.0757, 0.8264, 0.6831], ["O", "2i", 0.104, 0.4884, 0.5956], ["O", "2i", 0.167, 0.9139, 0.0497], ["O", "2i", 0.1838, 0.1387, 0.9227], ["O", "2i", 0.1859, 0.2606, 0.179], ["O", "2i", 0.2976, 0.591, 0.4209], ["O", "2i", 0.3183, 0.3258, 0.504], ["O", "2i", 0.4198, 0.012, 0.897], ["O", "2i", 0.4366, 0.6753, 0.8299], ["O", "2i", 0.4841, 0.1336, 0.3227]], "relaxed_in": "r²SCAN+rVV10", "starting_structure": "a measured one from the Crystallography Open Database"}, "ground_state": {"method": "r²SCAN+rVV10", "program": "our DFT code", "energy_above_hull_meV_per_atom": 0, "magnetic_order": "none"}, "run_times": {"this_property": ["Our DFT code, r²SCAN+rVV10 single point with Bader charges (38 atoms, 80 k-points): 50 s on 16 vCPUs (AMD EPYC)."]}}